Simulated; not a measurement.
{"series": "Knocking the modifier's own atom off bare W(110), along the normal (18 in the cell, or 21.2 per nm²)", "what_changes": "the modifier, and with it the site", "about": "These values are gathered from the members' own records, and the series may have further members that aren't given here. A pair of members is compared in the methods that have both. The methods disagree on it if two put it in opposite orders, each by more than any stated margin, and it's otherwise too close to tell if one is within that margin. Signs are counted likewise. A percentage is null where the mean size is within the margin. Agreement between methods doesn't show that they're right.", "quantities": [{"quantity": "the least kick that takes it off, in eV", "methods_and_checks": ["Molecular dynamics in r²SCAN in VASP, on few k-points, with each threshold found to within 3%. Where surfaces are compared, each has one site, chosen for its few bonds to the host, and beside a foreign atom if any is. It needn't be the easiest site. A group's atoms all get the same velocity, and the threshold for a recoil of just one of them could be quite different. A sample was searched again in other functionals. Three thresholds in r²SCAN were checked against electron-beam damage. A threshold's largest part is the energy to free an atom, which was checked by 24 elements' cohesive energies, without zero-point or spin–orbit terms. In r²SCAN those are a mean of 0.36 eV (6%) off, and the differences between elements 0.51 eV (25%), of which 94% have the right sign. The three thresholds meet the marks that were set beforehand, but those differences miss theirs, of 20%, so a comparison between elemental solids is rough."], "members": [{"member": "added F: F from atom 64, with 1 bond to W", "r²SCAN": 6.58}, {"member": "added H: H from atom 42, with 2 bonds to W", "r²SCAN": 2.91}, {"member": "added O: O from atom 77, with 1 bond to W", "r²SCAN": 8.94}]}, {"quantity": "the frozen removal energy, in eV", "methods_and_checks": ["In VASP, on few k-points. The energy to take the kicked atoms far away with every atom frozen, theirs and the slab's, as single points on the r²SCAN structure. The slab and the free atoms are each neutral, and each the lowest that a few starting spins led to. The other methods start from r²SCAN's electronic states, and only rVV10 has long-range dispersion. Nothing relaxes, so it's more than a desorption energy. It can't be measured."], "members": [{"member": "added F: F from atom 64, with 1 bond to W", "r²SCAN": 6.38, "r²SCAN+rVV10": 6.46, "PBEsol": 6.87, "RPBE": 6.17}, {"member": "added H: H from atom 42, with 2 bonds to W", "r²SCAN": 2.88, "r²SCAN+rVV10": 2.92, "PBEsol": 2.99, "RPBE": 2.64}, {"member": "added O: O from atom 77, with 1 bond to W", "r²SCAN": 7.96, "r²SCAN+rVV10": 8.01, "PBEsol": 8.75, "RPBE": 7.81}], "agreement": {"margin": 0.1, "all methods": {"on_each_member's_sign": {"agree": 3, "disagree": 0}, "on_each_pair's_order": {"agree": 3, "disagree": 0}}, "r²SCAN+rVV10 against r²SCAN": {"on_each_member's_sign": {"agree": 3, "disagree": 0}, "on_each_pair's_order": {"agree": 3, "disagree": 0}, "mean_difference": 0.0567, "mean_absolute_difference_as_percent_of_the_mean_size": 1.0, "mean_absolute_difference_in_changes_between_members_as_percent_of_their_mean_size": 0.8}, "PBEsol against r²SCAN": {"on_each_member's_sign": {"agree": 3, "disagree": 0}, "on_each_pair's_order": {"agree": 3, "disagree": 0}, "mean_difference": 0.463, "mean_absolute_difference_as_percent_of_the_mean_size": 8.1, "mean_absolute_difference_in_changes_between_members_as_percent_of_their_mean_size": 13.4}, "RPBE against r²SCAN": {"on_each_member's_sign": {"agree": 3, "disagree": 0}, "on_each_pair's_order": {"agree": 3, "disagree": 0}, "mean_difference": -0.2, "mean_absolute_difference_as_percent_of_the_mean_size": 3.5, "mean_absolute_difference_in_changes_between_members_as_percent_of_their_mean_size": 1.8}}}]}